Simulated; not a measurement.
{"step": "Hacac* → acac* + H*", "abbreviations": {"Hacac": "acetylacetone (enol), C5H8O2", "acac": "acetylacetonate, C5H7O2"}, "face": "NiSi(111)", "about": "Part of a network of reactions for the thermal atomic layer deposition of NiSi on itself. The slab was cut from the crystal at rev-vdW-DF2's lattice (a = 5.156, b = 3.364, c = 5.600 Å), and is 8.2 Å thick, with its lowest 57% of atoms held and Ni and Si outermost. In rev-vdW-DF2 it had the lowest surface energy, by only 1 to 3%, of 39 endings of 9 low-index faces that aren't polar, each in its smallest cell, at chemical potentials midway between those of the film's equilibria with its two neighbouring solids. In rev-vdW-DF2's tests of this slab with Cl, CO and an adatom, a finer k-mesh than the energies' moved an energy of adsorption by up to 0.01 eV (0.8%), a wider cell (where the site was the same) by 0.009 eV (0.7%), and more held layers by 0.03 eV (2.3%), where the percentages are of those energies' mean size.", "method": "Plane-wave PAW DFT in our DFT code. rev-vdW-DF2 made the structures and vibrations, from starts that learned potentials proposed, and r²SCAN+rVV10, optB88-vdW and RPBE are single points on those structures. optB88-vdW is close kin to rev-vdW-DF2, so their agreement shows little, and RPBE has no dispersion, so it binds large fragments too weakly. A star marks what is adsorbed. Each fragment is alone in its cell on a clean face, where a film that grows is crowded and rough. Energies are electronic, with no zero-point energy unless they say so. The slab is Ni42Si48, with its lowest 51 atoms held, in a cell of 1.16 nm² by 25 Å, with a dipole correction. Its k-mesh is 2×2 shifted for structures and 3×3 shifted for energies, which are extrapolated from a Gaussian smearing of 0.2 eV. Each energy had a search for lower electronic states. rev-vdW-DF2's also tested for a magnet, and the other methods have spin only where it found one. Wavenumbers are with the slab held still, so by the reduced mass the stretch of a bond to one of its atoms is too low, by up to about half where that atom is much the lighter. Reactants and products are each at their lowest found, and apart, from runs that aren't among those timed here. Free molecules and solids were relaxed in rev-vdW-DF2 too, in cells and meshes of their own, and each method has one cutoff for them and the slab. Atoms count as bonded within 1.22 times the sum of their covalent radii plus 0.1 Å, and hollows of different stacking aren't told apart.", "search": "The learned potential PET-MAD began 18 scans and 40 guesses with the bonds half made, and refined the lowest, which it also tried at 24 other places. Another learned potential climbed from 32 copies of the lowest tops. DFT tried 3 of the lowest paths, and a lower one may exist. Moves between sites and conformers are taken to be faster than the step. One calculator jumped between all these structures, which is the likely cause of any warning on its trajectory's energy.", "known_errors": ["Against 15 barriers of small molecules on Ru, Rh, Ir and NiAl, derived from measurements (three are those of functionals that match molecular beams, one of them RPBE), the mean absolute error was 0.41 eV (46% of the mean size) in rev-vdW-DF2, 0.50 (55%) in r²SCAN+rVV10, 0.35 (39%) in optB88-vdW and 0.16 (18%) in RPBE. On average rev-vdW-DF2 put the 7 from the gas 0.56 eV (77%) too low, the 5 splittings on the surface 0.29 eV (31%) too low and the 3 recombinations 0.28 eV (22%) too high. In rev-vdW-DF2, 29 differences between them of over 0.2 eV (0.87 on average) were 58% off, and 86% had the right sign. So rev-vdW-DF2 missed our pass mark (0.2 eV and 25%, with differences under 50% off and 85% right in sign). RPBE met it. Trends between faces are barely tested. No measured case had a halogen, a precursor or a large ligand, or was on Mo or a silicide.", "A random 162 steps were searched again on PET-MAD alone, about three times as hard and from another seed. In rev-vdW-DF2 its top was over 0.1 eV lower (about 14% of a typical barrier) in 24, and that much higher in 11. Only 10 of the lower ones were converged saddles that lead to the products, and those were at most 0.5 eV lower.", "As a test of the program alone, VASP made r²SCAN+rVV10 single points on the same structures for 1099 steps of smaller fragments without spin. Its barriers differed from our DFT code's by a mean 0.004 eV (0.6% of their mean size), and by at most 0.03."], "outcome": "The top is a saddle that was converged on DFT's forces, with a negative curvature along its mode. DFT relaxations from its two sides gave the structures before and after it. Those could stop at 0.05 eV/Å, so either may be a shelf and no true minimum.", "top_above_the_reactants_eV": {"rev-vdW-DF2": 0.32, "r²SCAN+rVV10": 0.44, "optB88-vdW": 0.31, "RPBE": 0.15, "range": "0.29 eV, 95% of their mean size (0.13 eV without RPBE)"}, "top_above_the_free_molecule_eV": {"rev-vdW-DF2": -1.4, "r²SCAN+rVV10": -1.71, "optB88-vdW": -1.42, "RPBE": 0.13, "range": "1.84 eV, 158% of their mean size (0.31 eV without RPBE)", "signs": "differ, but only by RPBE's"}, "reaction_energy_eV": {"rev-vdW-DF2": -1.12, "r²SCAN+rVV10": -1.19, "optB88-vdW": -1.21, "RPBE": -1.26, "range": "0.14 eV, 12% of their mean size (0.09 eV without RPBE)", "signs": "agree"}, "rates": {"about": "By transition-state theory, at kT/h over the highest in free energy of the top and the two sides, with no tunnelling, diffusion or count of equivalent paths. Where two fragments meet, a constant is per site, and is to be multiplied by both coverages. The adsorbate's atoms vibrate harmonically on a rigid slab, with imaginary modes and those under 50 cm⁻¹ raised to that, which understates the entropy of what is loosely bound.", "°C": [200, 300, 400], "forward": {"rev-vdW-DF2_zero_point_change_to_the_top_eV": -0.18, "rev-vdW-DF2_prefactor_over_the_top_at_300_°C_per_s": "3.5e+13", "log10_rate_constant_per_s": {"rev-vdW-DF2": [12.0, 12.3, 12.5], "r²SCAN+rVV10": [10.7, 11.3, 11.7], "optB88-vdW": [12.1, 12.4, 12.6], "RPBE": [13.0, 13.1, 13.1], "range": [2.3, 1.8, 1.4], "range_without_RPBE": [1.4, 1.1, 0.9]}}, "backward": {"rev-vdW-DF2_zero_point_change_to_the_top_eV": -0.1, "rev-vdW-DF2_prefactor_over_the_top_at_300_°C_per_s": "1.9e+13", "log10_rate_constant_per_s": {"rev-vdW-DF2": [-1.1, 1.5, 3.3], "r²SCAN+rVV10": [-3.1, -0.2, 1.9], "optB88-vdW": [-1.9, 0.8, 2.7], "RPBE": [-1.5, 1.1, 2.9], "range": [2.0, 1.7, 1.4], "range_without_RPBE": [2.0, 1.7, 1.4]}}, "from_the_gas": {"about": "Of an ideal gas that is trapped at every collision, and then either leaves or takes this step, on 15 sites a nm².", "collisions_per_site_and_s_at_10_Pa": [8100.0, 7300.0, 6800.0], "log10_chance_per_collision": {"rev-vdW-DF2": [0.0, 0.0, 0.0], "r²SCAN+rVV10": [0.0, 0.0, 0.0], "optB88-vdW": [0.0, 0.0, 0.0], "RPBE": [-7.2, -7.1, -6.9], "range": [7.2, 7.1, 6.9], "range_without_RPBE": [0.0, 0.0, 0.0]}}}, "in_rev-vdW-DF2": {"apart": {"Hacac*": "C to 1 Si (×3); O to 1 Ni and 1 Si", "acac*": "O to 1 Si (×2); C to 1 Si", "H*": "H to 1 Si"}, "along_the_path": {"before": {"eV_against_the_top_on_the_structures_mesh": -0.22, "parting_O14–H15_Å": 1.01, "bonded": "C to 1 Si (×2); O to 1 Si"}, "top": {"eV_against_the_top_on_the_structures_mesh": 0.0, "parting_O14–H15_Å": 1.34, "bonded": "C to 1 Si (×2); O to 1 Si; H to 1 Ni"}, "after": {"eV_against_the_top_on_the_structures_mesh": -0.27, "parting_O14–H15_Å": 2.33, "bonded": "C to 1 Si (×2); O to 1 Si; H to 1 Ni"}}, "at_the_top": {"bonds_to_the_slab_Å": {"C5–Si(s)": [2.0], "O6–Si(s)": [1.68], "C7–Si(s)": [2.06], "H15–Ni(s)": [1.71]}, "own_bonds_Å": {"C1–C5": 1.52, "C5–O6": 1.44, "C5–C7": 1.55, "C7–C9": 1.45, "C9–C10": 1.5, "C9–O14": 1.27}, "bader_charge_e": -1.68, "bader_charges_e": {"C1": 0.03, "C5": -0.05, "O6": -1.3, "C7": -0.48, "C9": 0.79, "C10": 0.0, "O14": -1.07}, "work_function_eV": {"clean": 4.92, "with_it": 4.28}, "d_band_centre_of_the_bonded_atoms_when_clean_eV": -1.9, "largest_move_of_a_slab_atom_Å": 0.42, "wavenumbers_cm-1": "945i 88 89 103 137 171 210 228 237 250 288 364 409 462 497 584 619 668 723 826 871 880 949 968 974 1007 1047 1074 1106 1176 1319 1346 1350 1399 1414 1425 1430 1536 2920 2929 2954 2976 2998 3040 3046", "structure_Å": "C1 0.00 0.00 2.71; H2 -1.03 -0.35 2.82; H3 0.56 -0.20 3.64; H4 -0.02 1.09 2.55; C5 0.70 -0.66 1.53; O6 2.01 -0.07 1.46; C7 0.91 -2.19 1.68; H8 1.87 -2.39 2.19; C9 -0.14 -2.99 2.28; C10 0.23 -4.21 3.07; H11 0.59 -3.89 4.06; H12 1.05 -4.75 2.58; H13 -0.64 -4.87 3.20; O14 -1.38 -2.73 2.15; H15 -1.66 -2.08 1.01; Si(s) -0.31 -0.44 -0.19; Si(s) 2.78 0.02 -0.03; Si(s) 1.34 -2.89 -0.20; Ni(s) -2.41 -1.50 -0.42"}}, "notes": ["No barrier was sought between the gas and its adsorbed state."], "run_times": ["a search for a fragment's poses with the learned potential PET-MAD (105 atoms): 1,118 s on 16 vCPUs (AMD EPYC).", "a search for a step's saddles with the learned potential PET-MAD (105 atoms): 1,707 s on 16 vCPUs (Intel Xeon).", "rev-vdW-DF2 search for a saddle and its ends in our DFT code, with the learned potential PET-MAD choosing the steps, 2 runs (105 atoms): 392 to 905 s each on 16 vCPUs (AMD EPYC).", "rev-vdW-DF2 relaxation of a slab in our DFT code (90 atoms): 40 s on 16 vCPUs (AMD EPYC).", "rev-vdW-DF2 single point on a slab in our DFT code, with a search for lower electronic states, 3 runs (90 to 105 atoms): 27 to 280 s each on 16 vCPUs (AMD EPYC).", "r²SCAN+rVV10 single point on a slab in our DFT code, with a search for lower electronic states, 2 runs (90 to 105 atoms): 126 to 159 s each on 16 vCPUs (AMD EPYC).", "optB88-vdW single point on a slab in our DFT code, with a search for lower electronic states, 2 runs (90 to 105 atoms): 44 to 52 s each on 16 vCPUs (AMD EPYC).", "RPBE single point on a slab in our DFT code, with a search for lower electronic states, 2 runs (90 to 105 atoms): 29 to 36 s each on 16 vCPUs (AMD EPYC).", "searches for saddles and their ends with a learned potential, and not DFT (105 atoms): 24 s on one shared H100.", "rev-vdW-DF2 force constants of an adsorbate by finite differences in our DFT code, 3 runs (105 atoms): 438 to 636 s each on 16 vCPUs (AMD EPYC)."]}